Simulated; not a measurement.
{"layers_of": "Cp", "formula": "C5H5", "series": "Only the coverage changes.", "abbreviations": {"Cp": "cyclopentadienyl, C5H5"}, "face": "tetragonal WSi₂(112)", "about": "Part of a network of reactions for the thermal atomic layer deposition of WSi2 on itself. The slab was cut from the crystal at rev-vdW-DF2's lattice (a = 3.226, c = 7.858 Å), and is 8.4 Å thick, with its lowest 57% of atoms held and Si outermost. In rev-vdW-DF2 it had the lowest surface energy of 19 endings of 9 low-index faces that aren't polar, each in its smallest cell, at chemical potentials midway between those of the film's equilibria with its two neighbouring solids. In rev-vdW-DF2's tests of this slab with Cl, CO and an adatom, a finer k-mesh than the energies' moved an energy of adsorption by up to 0.005 eV (0.3%), a wider cell (where the site was the same) by 0.04 eV (2.4%), and more held layers by 0.09 eV (5.5%), where the percentages are of those energies' mean size. Its outer atoms shift off their symmetric places, in patterns that lie within 0.02 eV a cell of one another. The film is taken to be this form of the crystal, though it may grow in another, or be amorphous.", "method": "Plane-wave PAW DFT in our DFT code. rev-vdW-DF2 made the structures and vibrations, from starts that learned potentials proposed, and r²SCAN+rVV10, optB88-vdW and RPBE are single points on those structures. optB88-vdW is close kin to rev-vdW-DF2, so their agreement shows little. RPBE has no dispersion, so it binds large fragments too weakly, to the slab and to each other. A star marks what is adsorbed. Energies are electronic, with no zero-point energy unless they say so. PET-MAD ran with D3 dispersion. The slab is W32Si80, with its lowest 64 atoms held, in a cell of 1.66 nm² by 27.5 Å, with a dipole correction. Its k-mesh is 2×2 shifted for structures and 3×3 shifted for energies, which are extrapolated from a Gaussian smearing of 0.2 eV. Each energy had a search for lower electronic states. rev-vdW-DF2's also tested for a magnet, and the other methods have spin only where it found one. Each layer is the lowest that was found with every copy whole and touching the slab, and with no atom of the slab over about 1.8 Å from its site. It has to repeat with the cell, so an order that doesn't fit is missed. Copies may not come within bonding distance, of about 1.25 single bonds, except by metal, Si or B atoms, or as bare P. Nothing here tests a layer against breaking up, or against a compound of the film. The cell holds only a few copies, and some counts can't pack evenly in it. So where the binding jumps, and by how much, depends on the cell as well as on the ligand. ", "known_errors": ["Against 9 binding energies of H, O and small molecules on Ru, Rh and Ir, derived from measurements, the mean absolute error was 0.33 eV (29% of the mean size) in rev-vdW-DF2, 0.49 (43%) in r²SCAN+rVV10, 0.33 (29%) in optB88-vdW and 0.29 (25%) in RPBE. In rev-vdW-DF2, all of them were too strong. RPBE's error is mostly that of NH₃ and two alkanes, which it binds too weakly or not at all. In rev-vdW-DF2, 7 differences between them of over 0.2 eV (0.61 on average) were 25% off, and 100% had the right sign. So rev-vdW-DF2 missed our pass mark (0.2 eV and 25%, with differences under 50% off and 85% right in sign). Trends between faces are barely tested. No measured case had a halogen, a precursor or a large ligand, or was on Mo or a compound.", "Against the 7 densest layers seen in vacuum on Ru and Rh, the mean absolute error was 0.10 of a layer (17% of the mean size) in rev-vdW-DF2, 0.14 (23%) in r²SCAN+rVV10, 0.10 (17%) in optB88-vdW and 0.08 (14%) in RPBE. Ours end where one more molecule binds by under 30 kT, partly at assumed temperatures, and Cl's and Br's were 56% and 31% too dense in rev-vdW-DF2, though slow sticking may limit the measured ones. Against 2 measured falls of binding with coverage on Ru, the mean absolute error was 0.18 eV (41% of the mean size) in rev-vdW-DF2, 0.15 (34%) in r²SCAN+rVV10, 0.18 (40%) in optB88-vdW and 0.07 (16%) in RPBE. So rev-vdW-DF2 met our pass mark (20% in the layers, and 0.2 eV and 50% in the falls). No measured case was of a large ligand, or on Mo or a compound.", "For 42 random fragments and faces, a search twice as long from another seed differed by 0.010 eV a copy on average over 216 counts (4% of their mean change with coverage), and 0.24 at worst, where no atom of the slab had moved by over 0.8 Å. Where one had, it was 0.037 eV a copy on average over 69 counts (11% of their mean change with coverage), and 0.23 at worst.", "In 54 random cases with no spin in the narrower cells, VASP's r²SCAN+rVV10 gave the changes in a copy's mean energy with coverage within 0.011 eV of this program's on average (2.4% of their mean size), and 0.05 eV at worst."], "search": "At each count the learned potential PET-MAD began 48 to 96 relaxations, of ordered and random arrangements and of changes to the lowest. Another learned potential also ranked the lowest, with short anneals. DFT relaxed up to 5 of each count, and a lower one may exist.", "reaction": "5 CH4(g) → (Cp)* + 7.5 H2(g)", "how_to_read": "A further copy's energy is the mean for those added since the row before. Structures have z from the clean slab's highest atom, and leave out H. Distances between copies leave out H.", "clean_face_in_rev-vdW-DF2": {"sides_Å": [[12.88, 0.0], [-0.06, 12.88]], "repeats_of_its_smallest_cell": 8, "work_function_eV": 4.64, "highest_atoms_Å": "Si 7.87 7.90 -1.62; Si 1.43 7.90 -1.62; Si 4.66 4.68 -1.62; Si 7.89 1.46 -1.62; Si 11.10 4.68 -1.62; Si 1.46 1.46 -1.62; Si 4.63 11.12 -1.62; Si 11.07 11.12 -1.62; W 10.33 7.14 -1.21; W 3.89 7.14 -1.21; W 7.12 3.92 -1.21; W 10.36 0.70 -1.21; W 0.68 3.92 -1.21; W 3.92 0.70 -1.21; W 7.10 10.36 -1.21; W 0.66 10.36 -1.21; Si 9.48 9.53 -0.52; Si 3.04 9.53 -0.51; Si 6.28 6.31 -0.52; Si 9.51 3.09 -0.51; Si 12.71 6.31 -0.51; Si 3.07 3.09 -0.52; Si 6.25 12.75 -0.52; Si 12.69 12.75 -0.52; Si 8.75 5.58 0.00; Si 2.30 5.59 0.00; Si 5.53 2.38 0.00; Si 8.71 12.03 0.00; Si 11.98 2.37 0.00; Si 2.28 12.03 0.00; Si 5.52 8.80 0.00; Si 11.95 8.81 0.00"}, "layers": [{"copies": 1, "per_nm²": 0.6, "each_further_copy_eV": {"rev-vdW-DF2": 4.78, "r²SCAN+rVV10": 5.45, "optB88-vdW": 4.74, "RPBE": 6.23, "range": "1.49 eV, 28% of their mean size (0.71 eV without RPBE)", "signs": "agree"}, "in_rev-vdW-DF2": {"copies_by_their_bonds": {"C to 1 Si (×3)": 1}, "bonds_to_the_slab_Å": {"C–Si": "1.95 to 1.99"}, "mean_bader_charge_e": -1.58, "work_function_eV": 4.36, "largest_move_of_a_slab_atom_Å": 0.33, "structure_Å": "C 6.41 6.44 1.64; C 7.93 6.19 1.88; C 8.44 7.52 2.33; C 7.49 8.47 2.33; C 6.16 7.95 1.88"}}, {"copies": 2, "per_nm²": 1.2, "each_further_copy_eV": {"rev-vdW-DF2": 4.79, "r²SCAN+rVV10": 5.47, "optB88-vdW": 4.77, "RPBE": 6.33, "range": "1.56 eV, 29% of their mean size (0.70 eV without RPBE)", "signs": "agree"}, "mean_of_all_copies_eV": {"rev-vdW-DF2": 4.79, "r²SCAN+rVV10": 5.46, "optB88-vdW": 4.75, "RPBE": 6.28}, "in_rev-vdW-DF2": {"copies_by_their_bonds": {"C to 1 Si (×3)": 2}, "bonds_to_the_slab_Å": {"C–Si": "1.95 to 1.99"}, "to_the_nearest_other_copy_Å": "6.61", "mean_bader_charge_e": -1.62, "work_function_eV": 4.14, "largest_move_of_a_slab_atom_Å": 0.28, "structure_Å": "C 0.04 6.52 1.50; C -0.25 8.01 1.80; C 1.09 8.53 2.22; C 2.04 7.58 2.22; C 1.53 6.24 1.80; C 6.50 0.08 1.50; C 6.22 1.57 1.80; C 7.55 2.09 2.22; C 8.51 1.14 2.22; C 8.00 -0.20 1.80"}}, {"copies": 3, "per_nm²": 1.8, "each_further_copy_eV": {"rev-vdW-DF2": 5.18, "r²SCAN+rVV10": 6.01, "optB88-vdW": 5.07, "RPBE": 6.72, "range": "1.65 eV, 29% of their mean size (0.94 eV without RPBE)", "signs": "agree"}, "mean_of_all_copies_eV": {"rev-vdW-DF2": 4.92, "r²SCAN+rVV10": 5.64, "optB88-vdW": 4.86, "RPBE": 6.43}, "in_rev-vdW-DF2": {"copies_by_their_bonds": {"C to 1 Si (×3)": 3}, "bonds_to_the_slab_Å": {"C–Si": "1.94 to 2.00"}, "to_the_nearest_other_copy_Å": "4.16 to 4.20", "mean_bader_charge_e": -1.63, "work_function_eV": 4.16, "largest_move_of_a_slab_atom_Å": 0.39, "structure_Å": "C 6.43 0.03 1.64; C 7.94 -0.21 1.88; C 8.45 1.12 2.31; C 7.50 2.07 2.30; C 6.17 1.54 1.86; C -0.01 0.00 1.66; C 1.50 -0.24 1.89; C 2.02 1.09 2.33; C 1.06 2.04 2.33; C -0.26 1.51 1.89; C 0.06 6.50 1.49; C -0.23 7.99 1.80; C 1.11 8.51 2.22; C 2.07 7.55 2.21; C 1.55 6.22 1.79"}}, {"copies": 4, "per_nm²": 2.4, "each_further_copy_eV": {"rev-vdW-DF2": 5.11, "r²SCAN+rVV10": 5.81, "optB88-vdW": 4.91, "RPBE": 6.29, "range": "1.38 eV, 25% of their mean size (0.90 eV without RPBE)", "signs": "agree"}, "mean_of_all_copies_eV": {"rev-vdW-DF2": 4.96, "r²SCAN+rVV10": 5.68, "optB88-vdW": 4.87, "RPBE": 6.39}, "in_rev-vdW-DF2": {"copies_by_their_bonds": {"C to 1 Si (×3)": 2, "C to 1 Si": 2}, "bonds_to_the_slab_Å": {"C–Si": "1.95 to 2.00"}, "to_the_nearest_other_copy_Å": "3.85 to 3.87", "mean_bader_charge_e": -1.12, "work_function_eV": 4.42, "largest_move_of_a_slab_atom_Å": 0.37, "structure_Å": "C 6.40 -0.01 1.65; C 7.91 -0.25 1.90; C 8.41 1.06 2.39; C 7.45 2.01 2.39; C 6.14 1.50 1.90; C 8.83 7.06 2.39; C 10.09 7.34 2.82; C 10.86 6.11 2.87; C 10.07 5.07 2.48; C 8.75 5.62 2.07; C -0.04 -0.02 1.65; C -0.30 1.49 1.90; C 1.01 2.00 2.39; C 1.97 1.06 2.39; C 1.48 -0.26 1.90; C 2.28 7.08 2.37; C 3.52 7.46 2.81; C 4.37 6.29 2.89; C 3.65 5.19 2.50; C 2.31 5.64 2.07"}}, {"copies": 5, "per_nm²": 3.0, "each_further_copy_eV": {"rev-vdW-DF2": 5.48, "r²SCAN+rVV10": 6.13, "optB88-vdW": 5.31, "RPBE": 6.87, "range": "1.56 eV, 26% of their mean size (0.82 eV without RPBE)", "signs": "agree"}, "mean_of_all_copies_eV": {"rev-vdW-DF2": 5.07, "r²SCAN+rVV10": 5.77, "optB88-vdW": 4.96, "RPBE": 6.49}, "in_rev-vdW-DF2": {"copies_by_their_bonds": {"C to 1 Si": 4, "C to 1 Si (×3)": 1}, "bonds_to_the_slab_Å": {"C–Si": "1.94 to 1.99"}, "to_the_nearest_other_copy_Å": "3.46 to 3.73", "mean_bader_charge_e": -0.81, "work_function_eV": 4.44, "largest_move_of_a_slab_atom_Å": 0.41, "structure_Å": "C 6.31 9.66 2.82; C 5.38 8.78 2.08; C 5.55 7.45 2.73; C 6.51 7.55 3.70; C 6.97 8.92 3.76; C 9.63 9.64 1.67; C 11.14 9.38 1.89; C 11.67 10.68 2.37; C 10.73 11.66 2.35; C 9.40 11.16 1.89; C 2.51 14.23 2.83; C 3.83 13.63 2.85; C 3.73 12.32 2.45; C 2.33 12.04 2.07; C 1.60 13.29 2.42; C 2.14 5.70 2.08; C 2.03 7.10 2.57; C 0.87 7.24 3.27; C 0.19 5.95 3.31; C 0.93 5.03 2.63; C 8.10 3.17 2.73; C 7.65 4.44 2.46; C 8.80 5.28 2.07; C 9.98 4.39 2.23; C 9.53 3.14 2.60"}}, {"copies": 6, "per_nm²": 3.6, "each_further_copy_eV": {"rev-vdW-DF2": 5.25, "r²SCAN+rVV10": 5.84, "optB88-vdW": 5.05, "RPBE": 6.69, "range": "1.64 eV, 29% of their mean size (0.79 eV without RPBE)", "signs": "agree"}, "mean_of_all_copies_eV": {"rev-vdW-DF2": 5.1, "r²SCAN+rVV10": 5.78, "optB88-vdW": 4.97, "RPBE": 6.52}, "in_rev-vdW-DF2": {"copies_by_their_bonds": {"C to 1 Si": 6}, "bonds_to_the_slab_Å": {"C–Si": "1.95 to 1.98"}, "to_the_nearest_other_copy_Å": "3.39 to 3.47", "mean_bader_charge_e": -0.61, "work_function_eV": 4.46, "largest_move_of_a_slab_atom_Å": 0.11, "structure_Å": "C 10.46 8.25 3.58; C 10.58 9.69 3.50; C 11.56 10.01 2.59; C 12.11 8.75 2.04; C 11.36 7.68 2.73; C 10.49 1.79 3.58; C 10.61 3.24 3.50; C 11.58 3.56 2.60; C 12.14 2.30 2.04; C 11.40 1.23 2.73; C 2.78 5.57 1.99; C 2.00 4.66 2.86; C 1.38 5.40 3.82; C 1.74 6.80 3.65; C 2.58 6.92 2.58; C 2.77 11.99 1.99; C 2.02 11.05 2.85; C 1.37 11.76 3.82; C 1.69 13.17 3.66; C 2.52 13.33 2.60; C 7.59 13.30 2.25; C 6.37 12.90 2.73; C 6.38 11.46 2.91; C 7.60 10.98 2.54; C 8.44 12.10 2.06; C 7.62 6.86 2.26; C 6.40 6.46 2.74; C 6.40 5.02 2.91; C 7.63 4.54 2.54; C 8.46 5.65 2.07"}}, {"copies": 7, "per_nm²": 4.2, "each_further_copy_eV": {"rev-vdW-DF2": 6.08, "r²SCAN+rVV10": 6.77, "optB88-vdW": 5.89, "RPBE": 7.71, "range": "1.82 eV, 28% of their mean size (0.88 eV without RPBE)", "signs": "agree"}, "mean_of_all_copies_eV": {"rev-vdW-DF2": 5.24, "r²SCAN+rVV10": 5.92, "optB88-vdW": 5.11, "RPBE": 6.69}, "in_rev-vdW-DF2": {"copies_by_their_bonds": {"C to 1 Si": 7}, "bonds_to_the_slab_Å": {"C–Si": "1.92 to 1.97"}, "to_the_nearest_other_copy_Å": "3.22 to 3.33", "mean_bader_charge_e": -0.61, "work_function_eV": 4.45, "largest_move_of_a_slab_atom_Å": 0.32, "structure_Å": "C 5.58 2.55 2.03; C 6.80 1.93 2.62; C 6.42 1.07 3.61; C 4.98 1.09 3.73; C 4.47 1.96 2.81; C 12.29 7.05 2.57; C 11.34 7.03 3.54; C 10.77 8.37 3.66; C 11.40 9.20 2.79; C 12.41 8.42 2.02; C 12.07 1.54 3.90; C 10.83 2.30 3.94; C 10.75 3.10 2.84; C 11.98 2.91 2.03; C 12.76 1.89 2.78; C 7.90 7.44 2.19; C 6.70 7.32 2.84; C 6.49 5.94 3.20; C 7.56 5.20 2.78; C 8.51 6.09 2.07; C 2.44 12.06 2.02; C 3.65 11.26 2.36; C 3.28 10.27 3.23; C 1.86 10.38 3.50; C 1.35 11.43 2.80; C 2.86 5.45 2.00; C 2.10 4.61 2.95; C 1.80 5.34 4.05; C 2.33 6.68 3.89; C 2.95 6.78 2.68; C 8.24 10.70 3.90; C 9.42 11.53 4.06; C 9.59 12.28 2.94; C 8.49 11.98 1.99; C 7.69 10.93 2.68"}}, {"copies": 8, "per_nm²": 4.8, "each_further_copy_eV": {"rev-vdW-DF2": 6.5, "r²SCAN+rVV10": 7.2, "optB88-vdW": 6.31, "RPBE": 8.36, "range": "2.05 eV, 29% of their mean size (0.89 eV without RPBE)", "signs": "agree"}, "mean_of_all_copies_eV": {"rev-vdW-DF2": 5.39, "r²SCAN+rVV10": 6.08, "optB88-vdW": 5.26, "RPBE": 6.9}, "in_rev-vdW-DF2": {"copies_by_their_bonds": {"C to 1 Si": 8}, "bonds_to_the_slab_Å": {"C–Si": "1.92 to 1.95"}, "to_the_nearest_other_copy_Å": "3.00 to 3.09", "mean_bader_charge_e": -0.62, "work_function_eV": 4.39, "largest_move_of_a_slab_atom_Å": 0.17, "structure_Å": "C 11.08 8.42 4.01; C 11.43 9.83 3.91; C 12.07 10.04 2.73; C 12.19 8.75 2.00; C 11.50 7.78 2.88; C 11.12 1.97 4.01; C 11.47 3.37 3.92; C 12.11 3.59 2.73; C 12.22 2.30 2.00; C 11.53 1.33 2.88; C 2.63 5.82 2.02; C 1.99 4.96 3.03; C 1.42 5.75 3.99; C 1.65 7.14 3.65; C 2.36 7.21 2.49; C 2.60 12.26 2.02; C 1.95 11.40 3.03; C 1.38 12.19 3.98; C 1.63 13.58 3.65; C 2.34 13.65 2.49; C 8.47 12.70 2.92; C 7.85 12.04 3.94; C 8.05 10.61 3.78; C 8.78 10.40 2.65; C 9.10 11.70 2.02; C 8.50 6.25 2.92; C 7.89 5.59 3.94; C 8.10 4.16 3.78; C 8.82 3.95 2.64; C 9.14 5.25 2.02; C 5.91 2.40 1.99; C 5.50 1.37 2.98; C 4.85 1.99 4.00; C 4.75 3.41 3.73; C 5.37 3.67 2.54; C 5.88 8.83 1.99; C 5.48 7.80 2.98; C 4.81 8.40 4.00; C 4.71 9.83 3.72; C 5.33 10.10 2.54"}}, {"copies": 9, "per_nm²": 5.4, "mean_of_all_copies_eV": {"rev-vdW-DF2": 5.89, "r²SCAN+rVV10": 6.6, "optB88-vdW": 5.76, "RPBE": 7.53}, "in_rev-vdW-DF2": {"copies_by_their_bonds": {"C to 1 Si": 8, "C to 1 Si and 1 W; H to 1 W": 1}, "bonds_to_the_slab_Å": {"C–Si": "1.92 to 1.99", "C–W": "2.57", "H–W": "1.97"}, "to_the_nearest_other_copy_Å": "2.91 to 3.16", "mean_bader_charge_e": -0.62, "work_function_eV": 4.18, "largest_move_of_a_slab_atom_Å": 0.97, "structure_Å": "C 9.26 10.28 2.66; C 8.91 10.32 3.97; C 7.80 11.24 4.14; C 7.47 11.75 2.92; C 8.33 11.14 1.89; C 0.03 3.07 1.17; C 0.86 2.39 2.19; C 0.18 2.43 3.38; C -1.05 3.16 3.21; C -1.14 3.57 1.91; C 4.08 11.87 2.40; C 4.33 12.52 3.57; C 3.09 13.00 4.11; C 2.07 12.66 3.28; C 2.61 11.86 2.13; C 6.69 8.32 2.86; C 5.61 8.95 2.04; C 4.46 9.05 2.99; C 4.90 8.73 4.23; C 6.27 8.27 4.15; C 5.59 2.09 2.02; C 4.84 2.76 3.12; C 5.66 2.86 4.20; C 6.97 2.35 3.86; C 6.96 1.92 2.57; C 1.08 8.43 2.50; C 1.10 8.76 3.82; C -0.24 8.67 4.36; C -1.10 8.32 3.36; C -0.32 8.09 2.11; C 10.74 0.39 2.54; C 10.54 0.08 3.85; C 11.46 -0.97 4.23; C 12.23 -1.31 3.16; C 11.91 -0.40 2.04; C 2.54 5.32 2.03; C 1.44 5.34 3.04; C 1.96 5.71 4.23; C 3.37 6.01 4.07; C 3.73 5.84 2.77; C 9.60 5.80 3.02; C 8.89 6.03 4.16; C 7.53 5.56 3.97; C 7.39 5.07 2.72; C 8.71 5.13 2.03"}}], "denser_layers": "The search stopped once further copies bound over 3.5 eV more weakly than a lone one on PET-MAD. Beyond 8 in the cell further copies bind over 3.5 eV more weakly than a lone one in rev-vdW-DF2, so those rows are forced packings. A real layer may saturate well before that, or take up more by rebuilding the face further.", "lower_structures": ["In rev-vdW-DF2, with 9 in the cell, a start in which a copy broke up ended 0.82 eV a cell lower, so that layer is at best metastable."], "whether_the_methods_agree_on_further_copies": {"margin_eV": 0.05, "on_each_member's_sign": {"agree": 8, "disagree": 0}, "on_each_pair's_order": {"agree": 24, "disagree": 1, "too_close_to_tell": 3}}, "doubts": ["Some of these results are doubtful; see the notes after them."], "notes_on_the_results": {"doubts": ["With 9 in the cell, atoms of the slab move by up to 1.0 Å, which the listed structures don't show. So those energies include a lifting of atoms or a rebuilding of the face, which wasn't searched for itself. They can lie several eV a cell above the lowest, so no further copy's energy is listed between such a row and the next."]}, "run_times": ["a search for a fragment's layers with the learned potential PET-MAD (212 atoms): 7,322 s on 16 vCPUs (AMD EPYC).", "anneals by molecular dynamics, and relaxations with a learned potential, and not DFT, 9 runs (122 to 202 atoms): 97 to 159 s each on one shared H100.", "relaxations with a learned potential, and not DFT, 9 runs (122 to 202 atoms): 1 to 3 s each on one shared H100.", "rev-vdW-DF2 relaxation of a slab in our DFT code, 39 runs (112 to 202 atoms): 51 to 1,058 s each on 16 vCPUs (AMD EPYC, Intel Xeon).", "rev-vdW-DF2 single point on a slab in our DFT code, with a search for lower electronic states, 10 runs (112 to 192 atoms): 35 to 621 s each on 16 vCPUs (AMD EPYC).", "r²SCAN+rVV10 single point on a slab in our DFT code, with a search for lower electronic states, 9 runs (112 to 192 atoms): 165 to 398 s each on 16 vCPUs (AMD EPYC).", "optB88-vdW single point on a slab in our DFT code, with a search for lower electronic states, 9 runs (112 to 192 atoms): 77 to 158 s each on 16 vCPUs (AMD EPYC, Intel Xeon).", "RPBE single point on a slab in our DFT code, with a search for lower electronic states, 9 runs (112 to 192 atoms): 48 to 112 s each on 16 vCPUs (AMD EPYC).", "rev-vdW-DF2 single point on a slab in our DFT code, with a search for lower electronic states (202 atoms): 296 s on 32 vCPUs (Intel Xeon).", "r²SCAN+rVV10 single point on a slab in our DFT code, with a search for lower electronic states (202 atoms): 121 s on 32 vCPUs (AMD EPYC).", "optB88-vdW single point on a slab in our DFT code, with a search for lower electronic states (202 atoms): 56 s on 32 vCPUs (AMD EPYC).", "RPBE single point on a slab in our DFT code, with a search for lower electronic states (202 atoms): 49 s on 32 vCPUs (Intel Xeon)."]}